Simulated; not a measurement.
{"formula": "Ba4ZrN4", "space_group": "P-1", "property": "Seebeck coefficient against doping and temperature", "of": {"carriers": "electrons"}, "method": {"name": "Boltzmann equation at a constant relaxation time, on HSE06's bands with spin–orbit coupling, as our own script fitted them to its levels and r²SCAN's", "program": "The DFT code and BoltzTraP2 26.3.1", "known_error": "In our only tests with gaps over 1 eV in r²SCAN, on three oxides and TiCoSb, whose gaps reach 2.2 eV, it fell short of all 14 measured coefficients, typically by a third."}, "notes": ["BoltzTraP2 interpolated the bands from 280 k-points that symmetry leaves distinct, and misses further points near the edges by about 1 meV.", "Each mass is that of one parabolic band with as many electrons and the same conductivity or Seebeck coefficient.", "The values without an axis are for grains of all orientations side by side. In so low a symmetry the axes are the conductivity's principal ones, which are found anew at each doping and temperature.", "While one sign of carrier conducts, the coefficient depends on how the relaxation time changes with energy, and not on its length. The second set of values has scattering in proportion to the density of states, which in doped crystals missed measurements by more, nearly always falling short, and sometimes had the wrong sign.", "The highest power factor is sought among the dopings of 10¹⁷ to 10²¹ per cm³ that give the coefficient the carriers' own sign, and leave the Fermi level within 0.5 eV of the gap.", "Doping only moves the Fermi level in the static crystal's bands, which is crude at 10²¹ per cm³. Phonon drag and polarons are left out, and whether the crystal can be so doped or so heated isn't calculated.", "The remaining notes are on the crystal's structure and ground state.", "The gap in r²SCAN is typically 20 to 30% too narrow, by our tests."], "caution": "Some of these results are doubtful; see the notes after them.", "values": {"net_doping_per_cm3": [1e+18, 1e+19, 1e+20, 1e+21], "seebeck_coefficient_microvolt_per_K": {"300 K": [-517, -320, -139, -23], "600 K": [-598, -400, -208, -54], "900 K": [-646, -448, -253, -84]}, "seebeck_coefficient_with_scattering_by_density_of_states_microvolt_per_K": {"300 K": [-455, -265, -103, 18], "600 K": [-546, -348, -158, 2], "900 K": [-591, -393, -198, -23]}, "seebeck_coefficient_by_axis_microvolt_per_K": {"best conducting": {"300 K": [-516, -319, -137, -38], "600 K": [-597, -399, -207, -74], "900 K": [-650, -452, -259, -106]}, "second": {"300 K": [-516, -319, -138, -9], "600 K": [-597, -399, -206, -31], "900 K": [-639, -441, -244, -57]}, "third": {"300 K": [-522, -327, -147, -5], "600 K": [-606, -408, -213, -30], "900 K": [-648, -450, -252, -60]}}, "conductivity_over_relaxation_time_1e18_per_ohm_m_s": {"300 K": [0.044, 0.43, 4.2, 25], "600 K": [0.039, 0.39, 3.7, 23], "900 K": [0.032, 0.32, 3.1, 21]}, "conductivity_over_relaxation_time_by_axis_1e18_per_ohm_m_s": {"best conducting": {"300 K": [0.066, 0.66, 6.4, 39], "600 K": [0.058, 0.58, 5.5, 37], "900 K": [0.048, 0.48, 4.6, 34]}, "second": {"300 K": [0.046, 0.46, 4.4, 26], "600 K": [0.041, 0.4, 3.9, 22], "900 K": [0.033, 0.33, 3.1, 19]}, "third": {"300 K": [0.019, 0.19, 1.9, 11], "600 K": [0.018, 0.18, 1.8, 10], "900 K": [0.016, 0.15, 1.5, 8.8]}}, "undoped_seebeck_coefficient_microvolt_per_K": {"900 K": -540}, "undoped_seebeck_coefficient_with_scattering_by_density_of_states_microvolt_per_K": {"900 K": -682}, "undoped_seebeck_coefficient_by_axis_microvolt_per_K": {"best conducting": {"900 K": -932}, "second": {"900 K": -405}, "third": {"900 K": -53}}, "undoped_conductivity_over_relaxation_time_1e18_per_ohm_m_s": {"900 K": 8.2e-05}, "undoped_conductivity_over_relaxation_time_by_axis_1e18_per_ohm_m_s": {"best conducting": {"900 K": 0.0001}, "second": {"900 K": 9.1e-05}, "third": {"900 K": 5.5e-05}}, "undoped_carriers_of_each_sign_per_cm3": {"900 K": 1900000000000000.0}, "fermi_level_above_the_conduction_band_bottom_eV": {"300 K": [-0.08, -0.02, 0.06, 0.26], "600 K": [-0.23, -0.11, 0.02, 0.24], "900 K": [-0.41, -0.23, -0.04, 0.22]}, "conductivity_mass_in_electron_masses": {"300 K": [0.64, 0.65, 0.66, 1.1], "600 K": [0.72, 0.73, 0.75, 1.2], "900 K": [0.88, 0.88, 0.92, 1.4]}, "seebeck_mass_in_electron_masses": {"300 K": [1.2, 1.2, 1.2, 0.77], "600 K": [1.1, 1.1, 1.1, 0.91], "900 K": [1.1, 1.1, 1.1, 0.99]}, "highest_power_factor_over_relaxation_time_1e10_W_per_m_K2_s": {"300 K": 8.2, "600 K": 17, "900 K": 23}, "doping_at_that_power_factor_per_cm3": {"300 K": 9e+19, "600 K": 2e+20, "900 K": 3e+20}, "seebeck_coefficient_at_that_power_factor_microvolt_per_K": {"300 K": -144, "600 K": -168, "900 K": -176}, "gap_of_these_bands_eV": 1.84}, "structure": {"cell": {"a": 6.857, "b": 6.87, "c": 9.99, "alpha": 71.71, "beta": 78.7, "gamma": 65.79}, "sites": [["Ba", "2i", 0.2152, 0.4766, 0.118], ["Ba", "2i", 0.2367, 0.9204, 0.3378], ["Ba", "2i", 0.2453, 0.2618, 0.5351], ["Ba", "2i", 0.2824, 0.008, 0.9368], ["Zr", "2i", 0.2801, 0.6578, 0.7419], ["N", "2i", 0.0366, 0.8265, 0.8725], ["N", "2i", 0.1114, 0.6786, 0.5785], ["N", "2i", 0.4486, 0.3462, 0.8746], ["N", "2i", 0.487, 0.832, 0.6858]], "relaxed_in": "r²SCAN", "starting_structure": "a calculated one from the Materials Project"}, "ground_state": {"method": "r²SCAN", "program": "dft", "energy_above_hull_meV_per_atom": 20, "magnetic_order": "none"}, "notes_on_the_results": {"notes": ["The bands are r²SCAN's, corrected by a fit to HSE06's own levels at 49 k-points. Near the edges the fit misses a point that is left out of it by about 12 meV, on average.", "The bands have a gap of 1.84 eV, against a gap of 1.30 eV in r²SCAN with spin–orbit coupling.", "Within 0.3 eV of their bottom, the conduction bands have minima at Γ (one valley) and at the zone-boundary point k = (0.5, 0.5, 0) (one valley, 0.01 eV higher). Here k is in the reciprocal axes of the conventional cell. Near the valence band's top the fit misses one of HSE06's own levels by 34 meV. Valleys with a barrier of under 15 meV between them count as one.", "The undoped values hang on the gap, and the coefficient above all on the assumption that electrons and holes have the same relaxation time. At 900 K they hold only for a perfect crystal, since a real one's defects can outnumber so few carriers. At 900 K the coefficient can be tens of μV/K off, since the sums count no state over 18 kT from the Fermi level. At 300 and 600 K the gap is too wide for the sums to give them."]}, "run_times": {"this_property": ["r²SCAN+SOC single point with band energies, 6 runs (18 atoms, 24 k-points): from 21 s (bands at 7 k-points) to 97 s (bands at 80 k-points) on 16 vCPUs (Intel Xeon), summing to 6.2 min.", "Gaussian-process model of a hybrid's correction to the bands, 4 runs: 1 to 3 s each on 4 vCPUs (AMD EPYC), summing to 8 s.", "HSE06+SOC single point with band energies, 4 runs (18 atoms, 12 k-points, light settings): from 1.7 min to 2.5 min (both of those: bands at 9 k-points) on 32 vCPUs (Intel Xeon), summing to 8.3 min.", "BoltzTraP2, band interpolation and Boltzmann transport (18 atoms, 17 bands, 280 irreducible k-points): 5 s on 4 vCPUs (AMD EPYC).", "BoltzTraP2, band interpolation and search for valleys (18 atoms, 17 bands, 280 irreducible k-points): 3 s on 4 vCPUs (AMD EPYC).", "Together these used 6.1 vCPU-hours."]}}